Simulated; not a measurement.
{"formula": "Cm2H4Te", "space_group": "R-3m", "property": "refractive index and optical absorption", "method": {"name": "r²SCAN by independent particles, moved to HSE06's gap, without excitons, local fields, phonons or spin–orbit coupling", "program": "dft", "known_error": "We have no test on magnets, and in our tests on 54 other crystals with direct gaps over 1.2 eV, it missed the refractive index measured below the gap by 3% on average."}, "notes": ["Spin–orbit coupling, which is left out, narrows the band gap by an estimated 0.13 eV, and may move the onsets by as much.", "The onsets share the error of HSE06's gap. We have no test on such magnets, and in our tests on four magnetic dioxides of actinides HSE06 missed the measured gap by 0.3 eV on average.", "The remaining notes are on the crystal's structure and ground state.", "Nearly all the compounds of Cm from which the hull is built are copies of like elements' compounds, so a missing competing phase is likelier than usual.", "The gap in r²SCAN is typically 20 to 30% too narrow, by our tests.", "With spin–orbit coupling a gap in r²SCAN is usually too narrow, so it needn't be nearer the real one than the gap without.", "r²SCAN can choose the wrong magnetic order, or give one to a crystal that really has none."], "caution": "Some of these results are doubtful; see the notes after them.", "structure": {"cell": {"a": 3.934, "c": 23.079}, "sites": [["Cm", "6c", 0, 0, 0.237], ["H", "6c", 0, 0, 0.1381], ["H", "6c", 0, 0, 0.4361], ["Te", "3a", 0, 0, 0]], "relaxed_in": "r²SCAN", "starting_structure": "a guess, made by putting other elements into a known structure and scaling its cell"}, "values": {"refractive_index_at_long_wavelengths": 2.81, "electronic_permittivity": 7.88, "refractive_index_at_589_nm": 3.08, "refractive_index_at_589_nm_by_polarisation": {"across c": 3.06, "along c": 3.11}, "birefringence_at_long_wavelengths": 0.063, "birefringence_at_589_nm": 0.053, "abbe_number": null, "onset_of_direct_absorption_at_1_per_μm_eV": 2.61, "onset_above_band_gap_eV": 0.55, "onset_of_direct_absorption_at_10_per_μm_eV": 2.91, "direct_absorption_at_589_nm_per_μm": 0, "efficiency_of_an_ideal_solar_cell_0.5_μm_thick_by_direct_absorption_percent": 7.8}, "ground_state": {"method": "r²SCAN", "program": "dft", "energy_above_hull_meV_per_atom": 10, "magnetic_order": "antiferromagnetic"}, "notes_on_the_results": {"notes": ["Every transition is moved up by 0.66 eV, which makes the least direct gap 2.56 eV, as in HSE06. The band gap in HSE06 is 2.06 eV, and without phonons nothing is absorbed between the two.", "The transition across r²SCAN's least direct gap is weak: its Kane energy 2|p|²/m is 0.04 eV, as a mean over polarisations (0.05 across c and 0.01 along c). The first transition at that point whose mean Kane energy is 1 eV or more lies 0.27 eV higher.", "Some polarisation reaches 1 per μm at 2.58 eV, and at 2.81 eV all of them do, a spread of 0.22 eV. By axis, it is first reached at 2.60 eV across c and 2.79 eV along c.", "Up to 10 eV, the mean ε₂, smoothed by 0.1 eV, has peaks of 10 at 4.2 eV and 11 at 6.1 eV.", "The mean index rises by 0.3289 from 656 to 486 nm, for an Abbe number of 6.3, which doesn't count, since the crystal absorbs at or near those wavelengths.", "Sunlight (AM1.5G) offers 13.2 mA/cm² above the band gap of 2.06 eV, of which a film 500 nm thick on a mirror, with no reflection at its front, absorbs 4.9 by direct transitions. With only the radiative loss of a perfect absorber with that gap, a film's efficiency would be 7.8%. With so indirect a gap a real film also absorbs with a phonon's help, as silicon does, and could be far more efficient.", "In a magnet one shift for all transitions is crude, and those within an ion's own shell, which colour many such crystals, are missing. Its magnetic order, with its orbitals, has less symmetry than the given structure, and so adds to any difference between polarisations. Domains, or warmth, would average that part out. If p, d or f levels of Cm and Te form a band edge, spin–orbit coupling mixes them, which can brighten a weak or forbidden transition, though not one that parity forbids, and can shrink the spread between polarisations. r²SCAN misplaces the f levels of Cm, so the transitions from or to them are unreliable.", "The order of its spins splits polarisations that the given structure makes alike, so the spread of the onsets is unsure, and the birefringence may owe something to that order."]}, "run_times": {"this_property": ["HSE06 single point with band energies (14 atoms, 48 k-points, bands at 8 k-points, spin-polarised): 4.0 min on 16 vCPUs (Intel Xeon).", "PBEsol+U single point (14 atoms, 12 k-points, spin-polarised): 8 s on 4 vCPUs (Intel Xeon).", "HSE06 single point (14 atoms, 48 k-points, spin-polarised): 1.9 min on 16 vCPUs (Intel Xeon).", "r²SCAN single point with independent-particle optics, 2 runs (14 atoms, 200 k-points, spin-polarised): 25 s (1 k-point for the optics, 69 empty bands) and 3.3 min (92 empty bands, k·p interpolation between the k-points) on 16 vCPUs.", "Together these used 2.6 vCPU-hours."]}}